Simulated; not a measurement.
{"formula": "CaZnCoF6", "space_group": "P-31c", "property": "phonon spectrum", "method": {"name": "harmonic phonons by finite displacements in r²SCAN+U", "program": "The DFT code for the forces and phonopy 4.13 for the interpolation, with our own scripts for the force constants and sums", "known_error": "In our tests of r²SCAN on magnetic insulators, mostly with a U, the highest optical frequency at Γ, without any longitudinal shift, was typically 1% from the measured one and at worst 35% (17 crystals), and the entropy, which lacks the spins' part, up to 22% too low (4)."}, "notes": ["The force constants are from frozen waves at 4 distinct wavevectors, on a superlattice that is at least 10 Å across.", "The LO–TO splitting is from Born charges and ε∞ found by perturbation theory with PBEsol+U, on the crystal as relaxed in PBEsol+U, with a U of 3.32 eV on Co, so the longitudinal modes and the highest frequency are less sure than the rest.", "The optical frequencies at Γ are without the shift of the longitudinal modes.", "The sums over the modes are given whether or not the crystal survives to each temperature, and leave out anharmonicity, thermal expansion and the spins' part.", "An instability between the calculated wavevectors could be missed, as could a weak one to a uniform strain.", "The Debye temperature is that of a Debye spectrum with the same mean frequency, and can lie far from the usual one, which rests on the sound waves.", "The dispersion's lines are in the reciprocal axes of the conventional cell, and run from Γ up to the wave that doubles the primitive cell. A point with * is interpolated, which is least sure for the lowest branches, and can make a real mode imaginary. At ζ = 0 the longitudinal modes have their shift for that direction.", "The remaining notes are on the crystal's structure and ground state.", "In our tests on five chlorides and bromides, the gap in r²SCAN with a U was up to 1.5 eV too narrow. We have tested no fluoride, whose gap may be several eV too narrow.", "r²SCAN+U can choose the wrong magnetic order, or give one to a crystal that really has none."], "caution": "The crystal's structure or ground state is in some doubt; see the notes after the results.", "structure": {"cell": {"a": 5.285, "c": 9.688}, "sites": [["Ca", "2b", 0, 0, 0], ["Zn", "2c", "1/3", "2/3", 0.25], ["Co", "2d", "2/3", "1/3", 0.25], ["F", "12i", -0.0019, 0.3484, 0.6376]], "relaxed_in": "r²SCAN+U (U = 2.3 eV on Co)", "starting_structure": "a calculated one from the Alexandria database"}, "values": {"has_imaginary_modes": false, "highest_frequency_cm-1": 494, "optical_frequencies_at_gamma_cm-1": [91, 91, 105, 110, 113, 113, 120, 124, 146, 146, 168, 168, 184, 184, 203, 203, 215, 221, 221, 225, 240, 240, 242, 242, 244, 244, 266, 266, 276, 276, 277, 310, 310, 319, 319, 336, 341, 351, 351, 354, 354, 357, 402, 408, 408, 409, 414, 414, 460, 467, 487], "highest_longitudinal_frequency_at_gamma_cm-1": 494, "frequencies_at_zone_boundary_cm-1": {"M": [52, 69, 74, 81, 98, 109, 118, 120, 124, 132, 140, 140, 143, 146, 150, 170, 176, 181, 187, 198, 200, 204, 223, 227, 235, 238, 248, 260, 263, 270, 276, 287, 290, 297, 310, 333, 333, 344, 344, 344, 351, 365, 367, 371, 374, 378, 395, 409, 436, 441, 444, 445, 463, 473], "A": [56, 56, 56, 56, 74, 74, 116, 116, 131, 131, 131, 131, 183, 183, 186, 186, 186, 186, 201, 201, 201, 201, 228, 228, 248, 248, 248, 248, 268, 268, 270, 270, 270, 270, 315, 315, 315, 315, 339, 339, 353, 353, 353, 353, 406, 406, 411, 411, 411, 411, 463, 463, 492, 492], "L": [72, 72, 84, 84, 89, 89, 122, 122, 130, 130, 139, 139, 148, 148, 157, 157, 174, 174, 181, 181, 207, 207, 222, 222, 257, 257, 262, 262, 268, 268, 273, 273, 283, 283, 320, 320, 338, 338, 344, 344, 356, 356, 366, 366, 381, 381, 405, 405, 440, 440, 450, 450, 460, 460]}, "dispersion_cm-1": {"(ζ, 0, 0)": {"ζ = 0": [0, 0, 0, 91, 91, 105, 110, 113, 113, 120, 124, 146, 146, 168, 169, 184, 203, 203, 204, 215, 221, 225, 226, 240, 240, 242, 242, 244, 244, 266, 266, 276, 277, 278, 310, 310, 319, 320, 336, 341, 351, 354, 354, 357, 402, 408, 408, 409, 413, 414, 460, 467, 487, 494], "ζ = 1/4*": [45, 60, 74, 84, 91, 101, 102, 115, 120, 125, 127, 149, 150, 156, 163, 173, 174, 189, 191, 205, 212, 218, 223, 230, 233, 252, 258, 259, 264, 269, 271, 274, 277, 285, 307, 316, 323, 329, 344, 347, 352, 356, 362, 363, 391, 399, 400, 409, 423, 426, 453, 458, 470, 487], "ζ = 1/2": [52, 69, 74, 81, 98, 109, 118, 120, 124, 132, 140, 140, 143, 146, 150, 170, 176, 181, 187, 198, 200, 204, 223, 227, 235, 238, 248, 260, 263, 270, 276, 287, 290, 297, 310, 333, 333, 344, 344, 344, 351, 365, 367, 371, 374, 378, 395, 409, 436, 441, 444, 445, 463, 473]}, "(ζ, ζ, 0)": {"ζ = 0": [0, 0, 0, 91, 91, 105, 110, 113, 113, 120, 124, 146, 146, 168, 169, 184, 203, 203, 204, 215, 221, 225, 226, 240, 240, 242, 242, 244, 244, 266, 266, 276, 277, 278, 310, 310, 319, 320, 336, 341, 351, 354, 354, 357, 402, 408, 408, 409, 413, 414, 460, 467, 487, 494], "ζ = 1/3*": [83, 83, 84, 84, 95, 96, 111, 111, 113, 113, 122, 131, 149, 169, 169, 173, 173, 178, 178, 195, 195, 197, 227, 232, 238, 241, 250, 257, 257, 273, 273, 294, 294, 305, 316, 316, 337, 339, 346, 346, 355, 355, 369, 373, 379, 379, 398, 398, 440, 443, 443, 458, 458, 459], "ζ = 1/2": [52, 69, 74, 81, 98, 109, 118, 120, 124, 132, 140, 140, 143, 146, 150, 170, 176, 181, 187, 198, 200, 204, 223, 227, 235, 238, 248, 260, 263, 270, 276, 287, 290, 297, 310, 333, 333, 344, 344, 344, 351, 365, 367, 371, 374, 378, 395, 409, 436, 441, 444, 445, 463, 473]}, "(0, 0, ζ)": {"ζ = 0": [0, 0, 0, 91, 91, 105, 110, 113, 113, 123, 146, 146, 158, 168, 168, 184, 184, 203, 203, 215, 221, 221, 225, 240, 240, 242, 242, 244, 244, 266, 266, 276, 276, 278, 310, 310, 319, 319, 336, 343, 351, 351, 354, 354, 402, 408, 408, 409, 414, 414, 460, 467, 487, 491], "ζ = 1/4*": [29, 29, 40, 79, 79, 97, 112, 120, 120, 121, 142, 142, 165, 174, 174, 187, 187, 201, 201, 206, 213, 213, 220, 236, 245, 245, 247, 247, 254, 267, 267, 274, 274, 276, 311, 311, 318, 318, 337, 342, 352, 352, 354, 354, 403, 408, 409, 409, 413, 413, 461, 465, 489, 492], "ζ = 1/2": [56, 56, 56, 56, 74, 74, 116, 116, 131, 131, 131, 131, 183, 183, 186, 186, 186, 186, 201, 201, 201, 201, 228, 228, 248, 248, 248, 248, 268, 268, 270, 270, 270, 270, 315, 315, 315, 315, 339, 339, 353, 353, 353, 353, 406, 406, 411, 411, 411, 411, 463, 463, 492, 492]}}, "density_of_states": {"bin_width_cm-1": 25, "percent_of_modes": [0, 1, 4, 5, 7, 7, 6, 7, 5, 6, 8, 6, 4, 7, 7, 4, 4, 4, 5, 1]}, "mean_frequency_cm-1": 256, "mean_frequency_by_element_cm-1": {"Ca": 226, "Zn": 191, "Co": 220, "F": 278}, "debye_temperature_of_the_mean_frequency_K": 492, "widest_gap_cm-1": 0, "zero_point_energy_meV_per_atom": 47.7, "vibrational_free_energy_meV_per_atom": {"50 K": 47, "100 K": 45, "200 K": 33, "298 K": 12, "600 K": -93, "1000 K": -290}, "vibrational_entropy_J_per_K_mol_atoms": {"50 K": 1.7, "100 K": 6.5, "200 K": 16.7, "298 K": 24.7, "600 K": 40.9, "1000 K": 53.3}, "isochoric_heat_capacity_J_per_K_mol_atoms": {"50 K": 3.9, "100 K": 10.5, "200 K": 18.6, "298 K": 21.6, "600 K": 24.0, "1000 K": 24.6}, "isochoric_specific_heat_at_298_K_J_per_g_K": 0.698, "mean_on_site_force_constant_N_per_m": {"Ca": 140, "Zn": 184, "Co": 219, "F": 102}, "rms_displacement_along_one_axis_at_298_K_Å": {"Ca": 0.09, "Zn": 0.093, "Co": 0.091, "F": 0.115}, "rms_displacement_along_one_axis_at_0_K_Å": {"Ca": 0.048, "Zn": 0.044, "Co": 0.044, "F": 0.065}, "rms_displacement_by_axis_at_298_K_Å": {"Ca": {"c": 0.083, "perpendicular to c": 0.093}, "Zn": {"c": 0.106, "perpendicular to c": 0.085}, "Co": {"c": 0.106, "perpendicular to c": 0.082}, "F": {"c": 0.122, "perpendicular to c": 0.11}}}, "ground_state": {"method": "r²SCAN+U", "program": "dft", "energy_above_hull_meV_per_atom": 22, "magnetic_order": "ferromagnetic", "kind_of_order_is_decided_in_this_method": false}, "notes_on_the_results": {"notes": ["The zone's boundary is listed only where a wave doubles the cell. The softest mode there has 27% of its kinetic energy on Zn, 26% on Ca, 24% on F and 22% on Co. Ca moves furthest.", "The spectrum has no gap wider than 6 cm⁻¹.", "The forces are those of its calculated ferromagnetic order at 0 K.", "The remaining notes are on the crystal's structure and ground state.", "The magnetic order is undecided, since the lowest states are too close to rank with confidence."]}, "run_times": {"this_property": ["r²SCAN+U single point (18 atoms, 96 k-points, spin-polarised): 32 s on 4 vCPUs (AMD EPYC).", "r²SCAN+U single point, 47 runs (spin-polarised): from 29 s (18 atoms, 96 k-points) to 97 s (36 atoms, 48 k-points) on 16 vCPUs (AMD EPYC), summing to 48 min.", "PBEsol+U single point, 5 runs (18 atoms, spin-polarised): from 8 s (48 k-points) to 26 s (196 k-points) on 4 vCPUs (AMD EPYC), summing to 62 s.", "PBEsol+U search for the lowest filling of the orbitals, 2 runs (18 atoms, 12 k-points, spin-polarised, light settings): 6 to 46 s each on 4 vCPUs (AMD EPYC).", "PBEsol+U relaxation (18 atoms, 48 k-points, spin-polarised, 5 steps): 20 s on 4 vCPUs (AMD EPYC).", "PBEsol+U single point with band energies (18 atoms, 196 k-points, bands at 53 k-points, spin-polarised): 16 s on 16 vCPUs (AMD EPYC).", "PBEsol+U single point with band energies (18 atoms, 196 k-points, bands at 9 k-points, spin-polarised): 25 s on 4 vCPUs (AMD EPYC).", "PBEsol+U DFPT permittivity and Born charges with their ground state (18 atoms, 48 k-points, spin-polarised): 95 s on 16 vCPUs (AMD EPYC).", "phonopy, phonon spectrum and thermal properties from given force constants (18 atoms): 6 s on 4 vCPUs (AMD EPYC).", "phonopy, phonon density of states from given force constants (18 atoms): 4 s on 4 vCPUs (AMD EPYC).", "phonopy, phonon dispersion from given force constants (18 atoms): 2 s on 4 vCPUs (AMD EPYC).", "Together these used 14 vCPU-hours."]}}